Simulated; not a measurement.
{"formula": "Al4Sb3As", "space_group": "P-43m", "property": "point defect", "of": {"defect": "C on Sb's site"}, "method": {"name": "HSE06 supercell at one k-point, with the atoms relaxed from where r²SCAN+rVV10 left them after a search in PBEsol, and corrected for its size, with r²SCAN+rVV10's changes of energy in a larger supercell of 96 atoms", "program": "VASP 6.6.1, with our DFT code for the band gap and the permittivities, and pydefect 0.10.1 for the correction", "known_error": "Only two deep acceptors' levels were checked, which were 0.06 and 0.13 eV deeper than measured; those tests had no larger supercell and no relaxation in the hybrid."}, "notes": ["Charges from +1 to −1 were calculated, in a supercell of 48 atoms whose images lie 10.5 Å apart. There, at one mean-value k-point, away from Γ, VASP relaxed eleven defect structures with PBEsol, and then, with r²SCAN+rVV10, the best at each charge that the defect held. A relaxation stops, often at its first step in the second functional, once it is predicted to gain under 4 meV more in the first or 8 meV in the second, and that gain is counted. One that runs out of steps may have up to 50 meV left. The size correction (after Kumagai and Oba) uses a static permittivity of 11.3.", "Only the nearest neighbours are listed, so longer bonds may be left out.", "A shallow level's depth isn't the hybrid's own, since the model takes its mass and permittivity from the study in r²SCAN.", "The remaining notes are on the crystal's structure and ground state.", "Without spin–orbit coupling, a narrow gap in r²SCAN+rVV10 of a compound of Sb, Te, Hg or Tl can be too wide as well as too narrow.", "With spin–orbit coupling a gap in r²SCAN+rVV10 is usually too narrow, so it needn't be nearer the real one than the gap without."], "caution": "Some of these results are doubtful; see the notes after them.", "values": {"host_band_gap_eV": 1.44, "stable_charges": [0, -1], "transition_levels": [{"charges": "0/-1", "above_valence_band_eV": 0.06, "below_conduction_band_eV": 1.38, "kind": "shallow acceptor"}]}, "structure": {"cell": {"a": 6.035}, "sites": [["Al", "4e", 0.2402, 0.2402, 0.2402], ["Sb", "3c", 0, 0.5, 0.5], ["As", "1a", 0, 0, 0]], "relaxed_in": "r²SCAN+rVV10", "starting_structure": "an ordered model of a disordered alloy, made by putting other elements into a structure from the Materials Project or the Crystallography Open Database and relaxing it with the learned potential PET-OMat"}, "ground_state": {"method": "r²SCAN+rVV10", "program": "our DFT code", "energy_above_hull_meV_per_atom": 25, "magnetic_order": "none"}, "notes_on_the_results": {"notes": ["VASP then relaxed the perfect cell and three of the defect's structures in HSE06, on the same lattice but without dispersion forces. The perfect cell's atoms moved by up to 0.01 Å, which gained 0.01 eV, and the defect's structures were given the same moves beforehand. The valence-band top is the perfect cell's highest level, moved by r²SCAN's step from its k-point to the true top. The gap of 1.44 eV is HSE06's by our DFT code on r²SCAN's structure, plus the 0.02 eV by which relaxing widened it at the cell's k-point. These values leave out spin–orbit coupling, which narrows the ground state's gap by 0.18 eV.", "With r²SCAN+rVV10, VASP also relaxed the states that are stable or nearly so in a larger supercell, of 96 atoms whose images lie 14.8 Å apart, and corrected them likewise. That changed their energies by −0.03 eV at −1. HSE06 wasn't run in that cell, and its energies at those charges are given the same changes.", "As the Fermi level rises through the gap, the defect's charge goes from 0 to −1. (0/−1) is shallow: no deeper state of its hole was found, and a hydrogen-like model with a calculated band mass of 0.56 free-electron masses binds it by roughly 0.059 eV. No positive state was found to be stable in the gap.", "Counting from the valence-band top, the study from r²SCAN+rVV10's energies, in HSE06's gap of 1.42 eV on r²SCAN's structure, has (0/−1) shallow, about 0.059 eV from the valence-band top by a hydrogen-like model.", "At a charge of −1, it has 4 Al at 2.04 Å, where Sb had 4 Al at 2.65 Å.", "In HSE06 some of the charge is in a band at a charge of 0, so that state is left out.", "The defect's own relaxation in HSE06 gained 0.02 eV at +1 and 0.01 eV at −1.", "These further numbers aren't settled. A state at a charge of 0 isn't counted, since some of the charge is in a band. If it is counted, then by HSE06's own states, at +1, 0 and −1, (0/−1) lies 0.15 eV inside the valence band. The energy of so spread a hole depends on the cell. At its one k-point, the perfect crystal's highest filled level lies 0.49 eV below the valence-band top, and the hole gains up to 0.10 eV by exchange with itself."]}, "run_times": {"this_property": ["Our DFT code, r²SCAN single point, 2 runs (8 atoms): 6 s (54 k-points) and 7 s (256 k-points) on 4 vCPUs (AMD EPYC).", "Our DFT code, r²SCAN single point with band energies, 3 runs (8 atoms): from 5 s (54 k-points, bands at 4 k-points) to 6 s (5×5×5 k-mesh, bands at 4 k-points) on 4 vCPUs (AMD EPYC), summing to 17 s.", "Our DFT code, HSE06 single point with band energies (8 atoms, 5×5×5 k-mesh, bands at 1 k-point): 32 s on 16 vCPUs (AMD EPYC).", "Our DFT code, r²SCAN DFPT Γ-point phonons, permittivity and Born charges with their ground state (8 atoms, 5×5×5 k-mesh, 5×5×5 k-mesh for the density and further k-points of its own for the field's response): 25 s on 16 vCPUs (AMD EPYC).", "pydefect, finite-size charge corrections, 12 runs: 2 s each on 4 vCPUs, summing to 24 s.", "Its runs, timed or not, include those on the perfect crystal, and the semilocal search for the defect's structures."]}}